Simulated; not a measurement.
{"film": "amorphous Ga–Zn oxide (Ga:Zn = 5:1)", "defect": "an oxygen vacancy", "method": "Plane-wave PAW DFT in VASP 6.6.1, with the potentials In_d, Ga_d_GW, Zn, O and H, at 450 eV, in a periodic amorphous cell of about 72 metal atoms, made self-consistent at the one k-point (¼, ¼, ¼). Each run begins with a rough one in PBEsol, which in a charged cell gives a BRMIX warning, as it starts from neutral atoms. Every run is a single point at a structure that r²SCAN relaxed in our DFT code, in a cell that a learned potential had quenched. A defect's structure is a minimum from a search about one site. It needn't be the lowest there, nor its charge the stable one. The cell has one defect for about 100 O, and a uniform background cancels any charge. Its O are matched to the perfect film's by the least movement, which also names any vacant site, and a distance from the defect is from the nearest of that site and its H. r²SCAN and LAK are meta-GGAs, and HSE06 is a screened hybrid. A hyperfine coupling, as ESR or ENDOR sees it, is between the cell's one unpaired electron and a nucleus, with the atoms at rest, scalar relativity and no spin–orbit coupling. It has an isotropic (Fermi contact) part and a dipolar one, and its principal values include both. The core's polarisation is included for O, and left out for the metals. The nuclear g-factors are 5.586 for ¹H, −0.758 for ¹⁷O, 1.231 for ¹¹⁵In, 1.344 for ⁶⁹Ga and 0.350 for ⁶⁷Zn, from PySCF's table. An atom's spin is that within its own sphere, so the atoms' spins add up to less than one, and H's small sphere holds only about 37% of a neutral H atom's. The spread is the share of the atoms over which the spin lies, by the participation ratio of their spins' sizes. The pattern's standard deviation is that in field of all the ESR lines together, resolved splittings included, from the couplings of all the cell's In, Ga and H, taken as those isotopes, over all directions, at a g of 2 and in a much greater field. It isn't one line's width, and where one nucleus gives most of it, ESR may see separate lines. In, Ga and Zn count as bonded to O within 2.65, 2.35 and 2.5 Å, and to H within 2.45, 2.2 and 2.25, and H to O within 1.3.", "film's_making": "The film is modelled by 8 cubic, periodic and stoichiometric cells of 174 atoms, with no surface and no hydrogen of their own. A learned potential cooled each from a melt, at 10 K/ps from 1,900 to 700 K, at no pressure. r²SCAN relaxed the cells to zero pressure, though a cube keeps a shear stress of about 1 GPa, and aged them: it put a vacancy (neutral, and +2) or a proton at each O, or a hydride beside each metal atom, relaxed, undid that and relaxed again, and kept any form that was over 0.04 eV lower with no O–O or metal–metal bond. A wider search can still find lower ones. A sputtered or ALD film isn't made so, and its structure may differ.", "known_errors": "Such a form is almost never the stable one, and many sites have none. Of about 2,100, 99% lay over the mean of the two neighbouring charges in HSE06, and a neutral H atom by 1.7 to 3.2 eV. In eight small radicals in r²SCAN, each element's largest principal values were on average within 3% of those of PySCF with all electrons. In another, whose spin lies in a p orbital of O, r²SCAN's isotropic part there was 50% too large, and HSE06's 4%. At a Zn with spin in its d shell, the core's term that is left out can exceed the isotropic coupling. In six defects' cells in r²SCAN, four k-points moved the largest isotropic coupling by at most 3%, though in three the gap closed, so a larger cell, which wasn't tried, might not hold the electron so. LAK's and HSE06's values are at r²SCAN's structure, and would differ at their own. No second code has repeated a film.", "lab_check": "Against the largest principal values at ten nuclei, of interstitial Zn in ZnSe, H in CaF₂, muonium in MgO and the radicals ZnH, GaO and InO, HSE06's median miss was 5%, with eight within 30%, which passes our bars of 15% and three quarters. r²SCAN's was 5%, and LAK's 6%. But the only Ga and In among them, in GaO and InO, were 46 and 68% too small in HSE06, 30 and 44% in r²SCAN, and 10 and 12% in LAK. We found no measured coupling of a vacancy, or in a film.", "series": "Hyperfine couplings: oxygen vacancies in amorphous Ga–Zn oxide (Ga:Zn = 5:1)", "cell": {"name": "cell 7, site 167", "atoms_with_no_defect": "Ga60 Zn12 O102", "side_Å": 12.86, "film's_density_g/cm³": 5.2}, "charge": "+1", "metals_about_the_vacant_site_in_the_perfect_film": "Ga2Zn", "atoms_within_4_Å_of_the_defect_or_described_below,_by_their_numbers_in_this_cell,_xyz_in_Å": "the vacant site: 0.00 0.00 0.00; Ga 13: -1.57 -0.37 0.06; Zn 60: 1.24 1.46 0.71; O 118: 2.19 -0.32 0.98; O 168: 0.96 1.94 -1.20; Ga 58: 1.30 -1.97 0.78; O 98: -2.27 1.32 -0.09; O 107: -1.75 -1.46 -1.51; O 87: 1.30 -2.25 -1.01; O 84: 0.07 1.49 2.38; Ga 25: 1.65 0.57 -2.24; O 122: 0.07 -1.94 2.17; O 137: 0.44 -0.64 -2.97; O 76: -2.67 -1.21 1.30; Ga 30: -0.19 -2.36 -2.19; Zn 70: -2.04 2.14 -1.77; Ga 6: -1.65 -1.63 2.76; O 143: 3.25 0.06 -1.61; Ga 38: 1.15 0.86 3.72; Ga 31: -3.71 2.34 0.71; Ga 15: -3.31 -0.81 -2.33; Ga 40: -4.14 -2.37 0.65", "electrons": "one more than O²⁻, OH⁻, H⁻ and H₂ need", "spin's_spread": {"r²SCAN": 0.026, "LAK": 0.026, "HSE06": 0.023}, "atom_with_the_most_spin_in_its_sphere": {"r²SCAN": "Ga 13", "LAK": "Ga 13", "HSE06": "Ga 13"}, "nuclei,_which_are_any_H_and_the_atoms_with_the_most_spin_or_contact_density": [{"nucleus": "⁶⁹Ga of atom 13", "neighbours": "O at 1.84, 1.87 and 1.92 Å; nearest metal Ga at 2.98 Å", "from_the_defect_Å": 1.61, "in_the_perfect_film": "O at 1.80, 1.82, 1.83 and 1.90 Å; nearest metal Ga at 2.86 Å", "moved_from_there_Å": 0.23, "spin_in_s,_p_and_d": {"r²SCAN": "0.150 0.124 0.003", "LAK": "0.155 0.123 0.001", "HSE06": "0.154 0.126 0.006"}, "isotropic_coupling_MHz": {"r²SCAN": 2942, "LAK": 3075, "HSE06": 2982}, "principal_values_MHz": {"r²SCAN": [2863, 2865, 3098], "LAK": [2992, 2994, 3241], "HSE06": [2901, 2903, 3143]}}, {"nucleus": "¹⁷O of atom 107", "neighbours_(and_how_many_O_each_metal_has)": "Ga at 1.88 Å (4 O), Ga at 1.92 Å (3 O), Ga at 1.92 Å (5 O)", "from_the_defect_Å": 2.74, "in_the_perfect_film": "Ga at 1.87 Å (4 O), Ga at 1.90 Å (4 O), Ga at 1.93 Å (5 O)", "moved_from_there_Å": 0.1, "spin_in_s,_p_and_d": {"r²SCAN": "0.008 0.051 0.000", "LAK": "0.008 0.055 0.000", "HSE06": "0.009 0.050 0.000"}, "isotropic_coupling_MHz": {"r²SCAN": -76.3, "LAK": -77.7, "HSE06": -75.3}, "principal_values_MHz": {"r²SCAN": [-65.5, -65.9, -97.5], "LAK": [-67.3, -67.5, -98.3], "HSE06": [-64.4, -65.0, -96.5]}}, {"nucleus": "¹⁷O of atom 98", "neighbours_(and_how_many_O_each_metal_has)": "Ga at 1.84 Å (3 O), Zn at 1.87 Å (4 O), Ga at 1.94 Å (5 O)", "from_the_defect_Å": 2.63, "in_the_perfect_film": "Ga at 1.82 Å (4 O), Zn at 1.87 Å (4 O), Ga at 1.88 Å (5 O)", "moved_from_there_Å": 0.15, "spin_in_s,_p_and_d": {"r²SCAN": "0.008 0.045 0.000", "LAK": "0.008 0.049 0.000", "HSE06": "0.009 0.043 0.000"}, "isotropic_coupling_MHz": {"r²SCAN": -76.7, "LAK": -76.9, "HSE06": -76.3}, "principal_values_MHz": {"r²SCAN": [-66.8, -67.6, -95.6], "LAK": [-67.0, -67.8, -95.8], "HSE06": [-66.5, -67.4, -94.9]}}, {"nucleus": "⁶⁹Ga of atom 31", "neighbours": "O at 1.89, 1.91, 1.94, 2.00 and 2.04 Å; nearest metal Zn at 2.99 Å", "from_the_defect_Å": 4.45, "in_the_perfect_film": "O at 1.88, 1.88, 1.91, 2.02 and 2.04 Å; nearest metal Zn at 3.03 Å", "moved_from_there_Å": 0.04, "spin_in_s,_p_and_d": {"r²SCAN": "0.006 0.003 0.001", "LAK": "0.005 0.003 0.001", "HSE06": "0.005 0.003 0.001"}, "isotropic_coupling_MHz": {"r²SCAN": 120, "LAK": 107, "HSE06": 103}, "principal_values_MHz": {"r²SCAN": [117, 117, 125], "LAK": [104, 105, 113], "HSE06": [101, 101, 109]}}, {"nucleus": "⁶⁹Ga of atom 15", "neighbours": "O at 1.83, 1.84, 1.86 and 1.88 Å; nearest metal Zn at 2.93 Å", "from_the_defect_Å": 4.13, "in_the_perfect_film": "O at 1.82, 1.84, 1.87 and 1.87 Å; nearest metal Ga at 2.86 Å", "moved_from_there_Å": 0.08, "spin_in_s,_p_and_d": {"r²SCAN": "0.003 0.003 0.001", "LAK": "0.003 0.003 0.001", "HSE06": "0.003 0.003 0.001"}, "isotropic_coupling_MHz": {"r²SCAN": 65.5, "LAK": 59.2, "HSE06": 55.8}, "principal_values_MHz": {"r²SCAN": [63.0, 63.7, 69.9], "LAK": [56.6, 57.0, 64.0], "HSE06": [53.4, 54.0, 60.1]}}, {"nucleus": "⁶⁹Ga of atom 40", "neighbours": "O at 1.91, 1.92, 1.94, 1.96 and 1.98 Å; nearest metal Ga at 2.83 Å", "from_the_defect_Å": 4.82, "in_the_perfect_film": "O at 1.91, 1.93, 1.94, 1.96 and 1.98 Å; nearest metal Ga at 2.82 Å", "moved_from_there_Å": 0.06, "spin_in_s,_p_and_d": {"r²SCAN": "0.003 0.002 0.001", "LAK": "0.003 0.002 0.001", "HSE06": "0.003 0.002 0.001"}, "isotropic_coupling_MHz": {"r²SCAN": 60.1, "LAK": 53.8, "HSE06": 51.3}, "principal_values_MHz": {"r²SCAN": [58.4, 58.5, 63.4], "LAK": [52.0, 52.2, 57.4], "HSE06": [49.7, 49.7, 54.6]}}], "ESR_pattern's_standard_deviation_mT": {"whole": {"r²SCAN": 117.8, "LAK": 123.1, "HSE06": 119.3}, "without_the_nucleus_that_adds_most": {"r²SCAN": 6.8, "LAK": 6.1, "HSE06": 5.8}}, "run_times": ["r²SCAN single point with spin, and hyperfine couplings, in VASP (173 atoms): 1,788 s on 16 vCPUs (AMD EPYC).", "LAK single point with spin, and hyperfine couplings, in VASP (173 atoms): 2,311 s on 16 vCPUs (Intel Xeon).", "HSE06 single point with spin, and hyperfine couplings, in VASP (173 atoms): 3,666 s on 32 vCPUs (AMD EPYC)."]}